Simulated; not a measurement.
{"what": "The passage of one Pb atom through monolayer 1T-SnS₂ with two S vacancies, one in each face and as close as they can be.", "series": ["Metals through monolayer 1T-SnS₂ with two S vacancies, one in each face and as close as they can be (the metal changes)", "Pb through openings in monolayer 1T-SnS₂ (the opening changes)", "Pb through sheets with two chalcogen vacancies, one in each face and as close as they can be (the sheet changes)"], "method": "Plane-wave PAW DFT in our DFT code, with a smooth cutoff about 330 eV, Gaussian smearing of 0.01 eV, a dipole correction and a search for lower electronic states at each minimum and top. Structures, and every value that names no other method, are from r²SCAN+rVV10 on Γ alone, at its own lattice constant. The values of HSE06+rVV10, rev-vdW-DF2, RPBE are single points at those structures, and not their own minima or saddles. HSE06's rVV10 has our DFT code's own fitted damping. RPBE has no dispersion. Each value under energies includes the change that r²SCAN+rVV10 gave on a Γ-centred 3×3 k-mesh. The periodic cell is neutral, with one guest, and the sheet free-standing, with no substrate, metal film or field. Energies are static, with no zero-point or thermal terms, and with collinear spin and no spin–orbit coupling.", "search": "The learned potential PET-MAD-S 1.6 proposed the structures: it dropped the atom on up to ten spots of each face (or of one, where they're alike) and put it at 16 random places in the sheet, all within 3.4 Å of the defect's middle, and relaxed 6 ways through, of which 1 had its minima relaxed in DFT. The minima and tops given here were then relaxed in r²SCAN+rVV10, with every atom free and the cell fixed, the tops by a climbing elastic band. The atom was also dropped into the widest channel in r²SCAN+rVV10 itself. The path is the lowest over all those hops, which may be joined through copies by symmetry. Hops that looked far lower than the highest weren't climbed. No path was tried on which the atom stays behind in place of one of the sheet's, so a lower route may exist.", "lab_check": "The barriers are unchecked, as we found no measured one for a metal's passage through a known opening. Against related measurements, mostly on supported sheets or bulk crystals, r²SCAN+rVV10 missed two of our marks. Taking a top under the free atom's energy plus 0.3 eV as passable, it gave 4 of 5 reported outcomes (3 of them inferred with DFT's help), but not the only one that was blocked, Au at bilayer silica. For K on graphene it gave a binding 46% (0.46 eV) stronger, and a height just over 7% lower, than those on graphite, against marks of 25% and 7%. It met our marks on 6 bond lengths in graphene's holes (1.2% off on average; 4 are EXAFS fits of N-doped carbon powders) and on adatoms' sites and magnetism (5 of 6 right, but not Co's site).", "known_errors": "The search can miss a lower path or minimum. A second one, with other random starts and twice the effort, moved 5 of 58 random cases' barriers by over 0.1 eV: one down by 0.4 eV (53%), and four up by 8 to 14%. Another learned potential led DFT to a barrier over 0.1 eV lower in 2 of 27 (by 4 to 5%), and to such a deeper minimum in 1 of 28 (by 7% of its binding). Cells about twice as large moved 10 barriers by 0.05 eV on average (1.5% of their mean, but 45% of the smallest), and their binding energies by up to 7%, though the cases that depend most on the k-mesh weren't among them. In 4 cases VASP, on the same structures, differed by up to 0.02 eV in the barrier (at most 8%) and up to 0.13 eV in the binding energy (29% of that one).", "definitions": "A minimum counts if the guest has pulled none of the sheet's atoms from its place and lies within 4.2 Å of the defect's axis, or else only where no other was found. A landing is the lowest such one that an atom dropped from that side relaxed into, which can lie within the sheet, or at which the proposed paths stopped at over 2.0 Å from the middle on that side, if the way from there has the same top. A barrier is the path's top over that landing, so it leaves out the energy to get away again afterwards. The binding energy is the free atom's and the empty sheet's, less that of the deepest minimum that counts, which needn't lie on the path. A height is over the sheet's middle plane, as that lies about the atom. The solid metal is fcc Pb. An atom is out of its place if it has lost over half of its bonds or, except at a landing, if the guest has taken its site. Such exchanges weren't searched for, and can lie much deeper.", "empty_sheet": {"cell": "Sn16S30", "unstrained_lattice_constant_A": 3.655, "faces_are_alike": true, "widest_straight_channel_radius_to_the_nuclei_A": 2.09, "cell_moment_muB": {"r²SCAN+rVV10": 0.0, "HSE06+rVV10": 0.0, "rev-vdW-DF2": 0.0, "RPBE": 0.0}, "highest_filled_and_lowest_empty_level_from_the_upper_vacuum_eV": {"r²SCAN+rVV10": [-6.17, -5.03], "HSE06+rVV10": [-6.42, -4.85]}, "about": "This is the lowest form that was found from starts near the plain cut. One whose atoms have hopped to other sites could be lower.", "largest_move_as_the_opening_relaxed_A": 0.64}, "free_atom_moment_muB": {"r²SCAN+rVV10": 2.0, "HSE06+rVV10": 2.0, "rev-vdW-DF2": 2.0, "RPBE": 2.0}, "outcome": "A trap lies on the path, out of which the atom has to climb about 1.9 eV in r²SCAN+rVV10, more than the barrier from above.", "energies": {"barrier_from_above_eV": {"r²SCAN+rVV10": 1.49, "HSE06+rVV10": 1.5, "rev-vdW-DF2": 1.14, "RPBE": 1.05}, "binding_energy_eV": {"r²SCAN+rVV10": 3.37, "HSE06+rVV10": 3.5, "rev-vdW-DF2": 3.46, "RPBE": 2.69}, "top_over_the_free_atom_eV": {"r²SCAN+rVV10": -1.31, "HSE06+rVV10": -1.43, "rev-vdW-DF2": -1.81, "RPBE": -1.16}, "top_over_the_deepest_minimum_eV": {"r²SCAN+rVV10": 2.06, "HSE06+rVV10": 2.07, "rev-vdW-DF2": 1.65, "RPBE": 1.53}, "deepest_minimum_over_the_solid_metal_eV": {"r²SCAN+rVV10": -0.27}, "top_over_the_solid_metal_eV": {"r²SCAN+rVV10": 1.79}, "deepest_minimum_over_an_adatom_on_the_perfect_sheet_eV": {"r²SCAN+rVV10": -1.14, "HSE06+rVV10": -1.32, "rev-vdW-DF2": -0.82, "RPBE": -0.85}, "top_over_an_adatom_on_the_perfect_sheet_eV": {"r²SCAN+rVV10": 0.92, "HSE06+rVV10": 0.76, "rev-vdW-DF2": 0.84, "RPBE": 0.68}}, "landing_from_above": {"nearest_neighbours_A": {"S": [2.7, 2.71], "Sn": [3.03]}, "guest_hirshfeld_moment_muB": 0.0, "guest_bader_charge_e": 0.9, "sheet_bonds_opened": ["S–Sn from 2.74 to 3.52 Å"], "sheet_bonds_made": ["S–Sn from 2.97 to 2.46 Å"], "largest_move_of_a_sheet_atom_A": 0.86, "cell_moment_muB": {"r²SCAN+rVV10": 0.0, "HSE06+rVV10": 0.0, "rev-vdW-DF2": 0.0, "RPBE": 0.0}, "highest_filled_and_lowest_empty_level_from_the_upper_vacuum_eV": {"r²SCAN+rVV10": [-5.65, -4.65], "HSE06+rVV10": [-5.88, -4.49]}}, "top_of_the_path": {"nearest_neighbours_A": {"S": [2.59, 2.72, 2.84]}, "guest_hirshfeld_moment_muB": 0.0, "guest_bader_charge_e": 0.98, "sheet_bonds_opened": ["S–Sn from 2.63 to 3.56 Å", "S–Sn from 2.63 to 4.10 Å", "S–Sn from 2.55 to 3.38 Å"], "largest_move_of_a_sheet_atom_A": 2.34, "cell_moment_muB": {"r²SCAN+rVV10": 0.0, "HSE06+rVV10": 0.0, "rev-vdW-DF2": 0.0, "RPBE": 0.0}, "highest_filled_and_lowest_empty_level_from_the_upper_vacuum_eV": {"r²SCAN+rVV10": [-5.39, -4.55], "HSE06+rVV10": [-5.62, -4.4]}, "energy_of_bending_the_sheet_alone_eV": 3.67}, "structures": {"about": "Cartesian positions in Å, from r²SCAN+rVV10, of the guest and of 24 of the sheet's atoms about its way.", "cell": [[14.62, 0.0, 0.0], [-7.31, 12.662, 0.0], [0.0, 0.0, 17.0]], "empty": ["Sn -0.93 1.43 -0.62", "S -0.83 3.43 1.08", "S -2.94 2.68 -1.66", "Sn 2.73 -4.71 0.12", "Sn 0.93 -1.43 0.62", "S 2.94 -2.68 1.66", "S 0.83 -3.43 -1.08", "Sn 2.96 1.70 -0.58", "S 4.48 0.63 1.28", "S 2.75 -0.53 -1.54", "Sn 0.91 4.70 -0.26", "S 2.71 3.53 1.17", "S 1.10 2.77 -1.89", "S -0.95 5.84 -1.61", "Sn 4.54 -1.55 -0.04", "S 4.50 -3.69 -1.45", "Sn 6.46 1.59 -0.05", "S 6.43 -0.54 -1.49", "Sn 4.61 4.79 -0.08", "S 4.83 2.78 -1.72", "S 2.81 5.91 -1.54", "S -2.75 0.53 1.54", "Sn -2.96 -1.70 0.58", "S -1.10 -2.77 1.89"], "landing_from_above": ["Pb -0.01 -0.45 2.39", "Sn -0.78 1.60 -0.94", "S -0.84 3.41 1.01", "S -2.96 2.74 -1.77", "Sn 2.78 -4.77 0.06", "Sn 1.11 -1.53 -0.21", "S 2.76 -2.62 1.46", "S 0.82 -3.74 -1.33", "Sn 2.57 1.60 -0.06", "S 4.62 0.46 1.47", "S 2.86 -0.69 -1.72", "Sn 0.94 4.76 -0.24", "S 2.66 3.86 1.42", "S 1.07 3.02 -2.00", "S -0.93 5.91 -1.59", "Sn 4.59 -1.54 -0.05", "S 4.55 -3.70 -1.45", "Sn 6.34 1.59 0.05", "S 6.46 -0.51 -1.47", "Sn 4.54 4.75 0.04", "S 4.53 2.64 -1.41", "S 2.85 5.99 -1.49", "S -2.43 0.43 1.55", "Sn -2.94 -1.75 0.69", "S -1.17 -2.87 2.11"], "top_of_the_path": ["Pb 2.60 1.37 2.61", "Sn -0.96 1.42 -1.04", "S -0.74 3.40 0.68", "S -3.06 2.73 -1.88", "Sn 2.72 -4.76 0.14", "Sn 0.97 -1.68 2.15", "S 2.93 -3.15 2.14", "S 0.94 -3.42 -0.96", "Sn 2.65 2.04 -0.99", "S 5.01 0.59 2.03", "S 1.59 0.30 0.32", "Sn 0.81 4.88 -0.64", "S 2.69 3.65 0.91", "S 1.05 3.04 -2.45", "S -1.03 5.98 -1.85", "Sn 4.42 -1.55 0.24", "S 4.46 -3.74 -1.42", "Sn 6.48 1.51 0.19", "S 6.44 -0.47 -1.34", "Sn 4.70 4.81 -0.23", "S 4.85 2.59 -1.72", "S 2.88 5.94 -1.72", "S -2.43 0.52 1.22", "Sn -2.90 -1.72 0.43", "S -1.19 -2.95 1.97"]}, "run_times": ["relaxation with r²SCAN+rVV10 in our DFT code (3 atoms): 7 s on 8 vCPUs (AMD EPYC).", "starting structures, relaxed by the learned potential PET-MAD-S 1.6 (46 atoms): 40 s on 4 vCPUs (AMD EPYC).", "r²SCAN+rVV10 relaxations in our DFT code, with searches for lower electronic states, 26 runs (46 to 47 atoms): 22 to 283 s each on 16 vCPUs (AMD EPYC, Intel Xeon).", "a search for resting places and paths, by the learned potential PET-MAD-S 1.6 (47 atoms): 598 s on 8 vCPUs (AMD EPYC).", "r²SCAN+rVV10 climbing elastic band in our DFT code, with a search for lower electronic states at its top, 4 runs (47 atoms): 175 to 812 s each on 16 vCPUs (AMD EPYC, AMD EPYC 9755, Intel Xeon).", "single points in our DFT code, with searches for lower electronic states, by r²SCAN+rVV10, rev-vdW-DF2, RPBE, 5 runs (1 to 47 atoms): 76 to 190 s each on 16 vCPUs (AMD EPYC, Intel Xeon).", "HSE06+rVV10 single point in our DFT code, started from r²SCAN+rVV10's, with searches for lower electronic states, 3 runs (47 atoms): 16 to 18 s each on one H100.", "single points in our DFT code, with searches for lower electronic states, by r²SCAN+rVV10 (46 atoms): 46 s on 16 vCPUs (AMD EPYC).", "HSE06+rVV10 single point in our DFT code, started from r²SCAN+rVV10's, with searches for lower electronic states, 2 runs (1 to 46 atoms): 18 to 21 s each on one H200.", "r²SCAN+rVV10 relaxation of the solid metal in our DFT code (1 atoms): 10 s on 8 vCPUs (AMD EPYC)."]}